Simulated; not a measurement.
{"material": "YZn on 6H-SiC(000-1)", "family": "contacts to silicon carbide", "design": {"semiconductor": "6H-SiC", "face": "(000-1)", "contact": "YZn"}, "name": "YZn on 6H-SiC(000-1)", "semiconductor": "6H-SiC", "semiconductor_face": "(000-1)", "contact": "YZn", "contact_structure": "relaxed from COD 1541248", "contact_space_group": "Pm-3m", "spin": "none, so any magnetic order is left out", "terminating_element": null, "segregated_element": null, "method": "Periodic cells of alternating semiconductor and contact, each with two interfaces and its own orientation of the contact, which takes the strain. The learned potential PET-MAD chose each cell's endings and arrangement. Our DFT code then relaxed all but the semiconductor's middle in r²SCAN (PAW, 480 eV). A barrier joins r²SCAN's Fermi level to the bulk's HSE06 band edges through the electrostatic potential in that middle, with spin–orbit coupling in the valence edge. It is the named face's, and the interface energy is the mean of that face's and the opposite one's. The interface energy is against the bulk semiconductor and the strained contact, whose strain energy is the learned potential's, at the chemical potentials given, which are in the middle of any range that is left free, and against the pure element for any added atoms. That with no reservoir has each cell at the potentials that favour it least, of those that the two crystals allow. A relaxation has settled once its forces are under 0.12 eV/Å and the next step promises under 0.03 eV, or once they are under 0.35 eV/Å and two steps have gained under 0.03 eV.", "check_against_measurements": {"summary": "This method failed its comparison with measurements on such contacts. Against 8 published barriers of cleanly laid or reacted contacts on bare 6H-SiC, it was 0.39 eV off (root mean square), and 0.18 eV too high on average. Seven more, on oxygen-covered 3C-SiC, were 0.71 eV too low. Over all 15, the difference between two contacts was 0.51 eV off, which is worse than the 0.41 eV of predicting none, and had the right sign in only 12 of 23 pairs that differ by 0.2 eV or more. Most compounds, and interface energies, are unchecked. The calculated gaps are 0.11 to 0.14 eV under the measured ones in Hara's thesis (Kyoto University). So these values are this method's, and aren't known to be a real contact's.", "properties": {}}, "notes": ["on this polar face the barrier is rough, as the potential's slope in the semiconductor's middle is followed in a straight line to the face", "every interface is clean and at 0 K; the search lets the outer 3 to 4 Å of each crystal mix, which for a reactive metal can take up most or all of the contact, as that may be only 11 Å thick", "the search is short and can miss the lowest arrangement, and the barriers have no image lowering or band bending", "the k-mesh is shifted to leave out the zone's centre, so states at a band's very edge aren't sampled; a negative barrier means that the Fermi level lies in the band, and its size is rough", "VASP supplied the band edges' small steps from the k-mesh to the true extrema, and the spin–orbit shift", "the search could add or remove outer atoms, so the element that meets the contact needn't be the one that usually ends this face"], "caution": "Some of these results are doubtful; see the notes after them.", "electron_barrier_eV": 1.97, "hole_barrier_eV": 0.94, "hse06_band_gap_eV": 2.91, "interface_energy_J_per_m2": 1.52, "interface_energy_with_no_reservoir_J_per_m2": 1.76, "values_are": "means over the cells", "cells_without_a_result": 0, "barrier_standard_error_eV": 0.42, "barrier_standard_error_is": "from these cells' scatter", "chemical_potentials_against_the_elements_eV": {"Si": -0.36, "C": -0.36, "Y": -0.41, "Zn": -0.41}, "cells": [{"contact_face": "(111)", "contact_strains_percent": [5.7, 5.7], "area_angstrom2": 24.6, "formula": "C22Si23Y7Zn7", "electron_barrier_eV": 2.39, "hole_barrier_eV": 0.52, "interface_energy_J_per_m2": 1.4, "rough_electron_barrier_at_the_opposite_face_eV": 1.1, "k_mesh": [6, 6, 1], "largest_force_eV_per_angstrom": 0.091, "relaxation_settled": true, "thickest_mixed_layer_angstrom": 1.8, "contact_atoms": 14, "contact_atoms_over_3.6_angstrom_from_the_semiconductors": 5, "structure_from_the_learned_potential": {"lattice_angstrom": [[4.615, 2.664, 0.0], [-4.615, 2.664, 0.0], [1.961, 1.077, 32.256]], "species": ["Zn", "Y", "Zn", "Y", "C", "Si", "C", "C", "C", "Si", "Si", "Si", "Si", "Si", "C", "C", "C", "Si", "Si", "Si", "C", "C", "C", "Si", "Si", "Si", "C", "C", "C", "Si", "Si", "Si", "C", "C", "C", "Si", "Si", "Si", "C", "C", "C", "Si", "Si", "Si", "C", "C", "C", "Zn", "Si", "Y", "Si", "Zn", "Y", "Zn", "Y", "Zn", "Y", "Zn", "Y"], "cartesian_positions_angstrom": [[-1.164, 3.049, -13.005], [1.856, 3.033, -11.697], [0.337, 0.292, -10.334], [-1.406, 2.976, -10.096], [3.031, 3.266, -9.788], [3.072, 3.459, -7.954], [-1.544, 2.646, -7.358], [4.599, 2.667, -7.182], [1.548, 2.646, -7.213], [-3.162, 3.558, -7.898], [0.079, 3.593, -7.85], [-1.538, 2.668, -5.396], [0.0, 0.004, -5.323], [1.541, 2.661, -5.338], [1.549, 0.885, -4.721], [-1.54, 0.901, -4.725], [-0.006, 3.547, -4.725], [1.538, 0.888, -2.831], [-1.538, 0.888, -2.831], [0.0, 3.553, -2.831], [0.0, 1.776, -2.204], [1.538, 4.441, -2.204], [-1.538, 4.441, -2.204], [0.0, 1.776, -0.317], [1.538, 4.441, -0.317], [-1.538, 4.441, -0.317], [-1.538, 2.664, 0.307], [0.0, 0.0, 0.307], [1.538, 2.664, 0.307], [-1.538, 2.664, 2.2], [0.0, 0.0, 2.2], [1.538, 2.664, 2.2], [0.0, 1.776, 2.831], [1.538, 4.441, 2.831], [-1.538, 4.441, 2.831], [-0.004, 1.774, 4.726], [1.538, 4.439, 4.727], [-1.535, 4.439, 4.729], [1.537, 0.893, 5.34], [-1.545, 0.883, 5.352], [0.008, 3.545, 5.352], [-3.093, 3.528, 7.239], [-0.011, 3.571, 7.262], [-1.512, 0.887, 7.262], [-1.539, 2.665, 7.802], [-0.001, -0.004, 7.838], [1.537, 2.66, 7.89], [-1.655, 2.885, 9.748], [1.747, 2.487, 9.79], [-4.533, 2.643, 10.208], [0.052, 2.622, 11.499], [-2.149, 1.325, 11.562], [-2.221, 3.984, 12.609], [0.819, 4.083, 13.417], [-0.698, 1.379, 14.303], [2.326, 1.463, 15.583], [0.796, 4.088, 16.335], [-0.735, 1.42, 17.4], [2.332, 1.422, 18.555]]}, "structure_relaxed_in_r2scan": {"lattice_angstrom": [[4.615, 2.664, 0.0], [-4.615, 2.664, 0.0], [1.969, 1.09, 32.26]], "species": ["Zn", "Y", "Zn", "Y", "C", "Si", "C", "C", "C", "Si", "Si", "Si", "Si", "Si", "C", "C", "C", "Si", "Si", "Si", "C", "C", "C", "Si", "Si", "Si", "C", "C", "C", "Si", "Si", "Si", "C", "C", "C", "Si", "Si", "Si", "C", "C", "C", "Si", "Si", "Si", "C", "C", "C", "Zn", "Si", "Y", "Si", "Zn", "Y", "Zn", "Y", "Zn", "Y", "Zn", "Y"], "cartesian_positions_angstrom": [[-1.138, 3.097, -12.986], [1.833, 3.009, -11.636], [0.314, 0.294, -10.383], [-1.45, 2.953, -10.06], [3.046, 3.246, -9.776], [3.075, 3.452, -7.944], [-1.538, 2.652, -7.374], [4.603, 2.658, -7.191], [1.547, 2.645, -7.218], [-3.159, 3.559, -7.879], [0.089, 3.588, -7.857], [-1.537, 2.668, -5.391], [-0.002, 0.003, -5.325], [1.54, 2.662, -5.336], [1.547, 0.885, -4.728], [-1.541, 0.9, -4.731], [-0.005, 3.549, -4.729], [1.538, 0.888, -2.831], [-1.538, 0.888, -2.831], [0.0, 3.553, -2.831], [0.0, 1.776, -2.204], [1.538, 4.441, -2.204], [-1.538, 4.441, -2.204], [0.0, 1.776, -0.317], [1.538, 4.441, -0.317], [-1.538, 4.441, -0.317], [-1.538, 2.664, 0.307], [0.0, 0.0, 0.307], [1.538, 2.664, 0.307], [-1.538, 2.664, 2.2], [0.0, 0.0, 2.2], [1.538, 2.664, 2.2], [0.0, 1.776, 2.831], [1.538, 4.441, 2.831], [-1.538, 4.441, 2.831], [-0.001, 1.778, 4.724], [1.54, 4.442, 4.723], [-1.534, 4.442, 4.725], [1.54, 0.898, 5.335], [-1.546, 0.887, 5.348], [0.011, 3.548, 5.346], [-3.087, 3.537, 7.227], [-0.004, 3.58, 7.248], [-1.507, 0.895, 7.252], [-1.533, 2.674, 7.8], [0.007, 0.006, 7.828], [1.541, 2.667, 7.897], [-1.636, 2.874, 9.757], [1.737, 2.495, 9.786], [-4.522, 2.647, 10.158], [0.062, 2.636, 11.513], [-2.151, 1.32, 11.567], [-2.228, 3.974, 12.59], [0.827, 4.051, 13.435], [-0.72, 1.377, 14.32], [2.302, 1.492, 15.588], [0.792, 4.089, 16.369], [-0.759, 1.38, 17.438], [2.332, 1.429, 18.597]]}}, {"contact_face": "(100)", "contact_strains_percent": [5.7, 1.7], "area_angstrom2": 41.0, "formula": "C42Si40Y15Zn12", "electron_barrier_eV": 1.55, "hole_barrier_eV": 1.36, "interface_energy_J_per_m2": 1.64, "rough_electron_barrier_at_the_opposite_face_eV": 0.58, "depth_of_the_deepest_atom_whose_bonding_differs_from_the_bulks_angstrom": 5.0, "k_mesh": [6, 4, 1], "largest_force_eV_per_angstrom": 0.091, "relaxation_settled": true, "thickest_mixed_layer_angstrom": 0.0, "contact_atoms": 27, "contact_atoms_over_3.6_angstrom_from_the_semiconductors": 19, "structure_from_the_learned_potential": {"lattice_angstrom": [[4.615, 2.664, 0.0], [-6.153, 5.329, 0.0], [-1.919, -0.508, 36.921]], "species": ["Zn", "Zn", "Zn", "Y", "Y", "Y", "C", "C", "Si", "Si", "Si", "C", "C", "C", "C", "C", "Si", "Si", "Si", "Si", "Si", "Si", "Si", "C", "C", "C", "C", "C", "Si", "Si", "Si", "Si", "Si", "C", "C", "C", "C", "C", "Si", "Si", "Si", "Si", "Si", "C", "C", "C", "C", "C", "Si", "Si", "Si", "Si", "Si", "C", "C", "C", "C", "C", "Si", "Si", "Si", "Si", "Si", "C", "C", "C", "C", "C", "Si", "Si", "Si", "Si", "Si", "C", "C", "C", "C", "C", "Si", "Si", "Si", "Si", "Si", "C", "C", "C", "C", "C", "Y", "Y", "Y", "Zn", "Zn", "Zn", "Y", "Y", "Y", "Zn", "Zn", "Zn", "Y", "Y", "Y", "Zn", "Zn", "Zn", "Y", "Y", "Y"], "cartesian_positions_angstrom": [[-2.398, 3.942, -12.548], [-1.385, 7.482, -12.326], [1.176, 3.056, -12.327], [-0.074, 5.288, -10.75], [-3.75, 6.255, -10.514], [-1.071, 1.62, -10.511], [1.174, 3.204, -10.2], [-1.254, 7.416, -10.2], [-1.305, 6.697, -8.458], [0.529, 3.522, -8.457], [-2.768, 3.733, -8.482], [0.259, 5.483, -7.891], [-2.79, 5.547, -8.451], [-1.208, 2.807, -8.452], [1.81, 2.791, -7.218], [-1.297, 8.171, -7.217], [-4.095, 6.208, -7.338], [3.325, 4.013, -7.336], [-3.139, 5.408, -5.336], [-1.501, 2.572, -5.333], [0.025, 5.346, -5.549], [0.044, -0.012, -5.323], [1.547, 2.71, -5.324], [1.499, 0.939, -4.641], [-3.075, 3.554, -4.842], [-1.51, 6.196, -4.803], [3.1, 3.493, -4.641], [-0.006, 3.591, -4.803], [1.538, 0.888, -2.831], [-3.077, 3.553, -2.831], [-1.538, 6.217, -2.831], [3.077, 3.553, -2.831], [0.0, 3.553, -2.831], [0.0, 1.776, -2.204], [-4.615, 4.441, -2.204], [-3.077, 7.105, -2.204], [1.538, 4.441, -2.204], [-1.538, 4.441, -2.204], [0.0, 1.776, -0.317], [-4.615, 4.441, -0.317], [-3.077, 7.105, -0.317], [1.538, 4.441, -0.317], [-1.538, 4.441, -0.317], [-3.077, 5.329, 0.307], [-1.538, 2.664, 0.307], [0.0, 5.329, 0.307], [0.0, 0.0, 0.307], [1.538, 2.664, 0.307], [-3.077, 5.329, 2.2], [-1.538, 2.664, 2.2], [0.0, 5.329, 2.2], [0.0, 0.0, 2.2], [1.538, 2.664, 2.2], [0.0, 1.776, 2.831], [-4.615, 4.441, 2.831], [-3.077, 7.105, 2.831], [1.538, 4.441, 2.831], [-1.538, 4.441, 2.831], [0.0, 1.777, 4.722], [-4.612, 4.438, 4.722], [-3.074, 7.104, 4.719], [1.534, 4.439, 4.721], [-1.54, 4.435, 4.722], [1.542, 0.888, 5.346], [-3.077, 3.547, 5.356], [-1.536, 6.21, 5.342], [3.073, 3.555, 5.342], [-0.003, 3.552, 5.356], [3.066, 3.56, 7.227], [-1.535, 6.2, 7.227], [1.541, 0.887, 7.23], [-3.071, 3.542, 7.252], [-0.004, 3.558, 7.252], [4.604, 2.655, 7.8], [-3.074, 5.319, 7.857], [1.534, 2.668, 7.858], [0.003, 5.333, 7.882], [-1.531, 2.66, 7.882], [-1.584, 7.964, 9.664], [-3.116, 5.339, 9.756], [1.531, 2.62, 9.759], [-1.486, 2.652, 9.807], [0.017, 5.376, 9.806], [-4.664, 6.184, 10.336], [-1.558, 6.247, 10.42], [3.097, 3.517, 10.423], [0.012, 3.591, 10.462], [-3.035, 3.538, 10.461], [1.604, 4.069, 12.225], [-1.836, 4.691, 12.228], [0.41, 0.247, 12.366], [2.756, 1.6, 14.16], [0.318, 6.157, 14.186], [-0.669, 2.536, 14.187], [1.592, 3.879, 15.789], [0.524, 0.309, 15.874], [-2.003, 4.779, 15.782], [-0.719, 2.558, 17.527], [2.831, 1.655, 17.538], [0.316, 6.096, 17.495], [1.571, 3.892, 19.271], [0.55, 0.306, 19.304], [-2.014, 4.773, 19.238], [-0.732, 2.555, 20.941], [2.849, 1.656, 20.942], [0.3, 6.096, 21.065], [1.59, 3.845, 22.736], [0.524, 0.352, 22.745], [-2.019, 4.768, 22.666]]}, "structure_relaxed_in_r2scan": {"lattice_angstrom": [[4.615, 2.664, 0.0], [-6.153, 5.329, 0.0], [-1.918, -0.508, 36.872]], "species": ["Zn", "Zn", "Zn", "Y", "Y", "Y", "C", "C", "Si", "Si", "Si", "C", "C", "C", "C", "C", "Si", "Si", "Si", "Si", "Si", "Si", "Si", "C", "C", "C", "C", "C", "Si", "Si", "Si", "Si", "Si", "C", "C", "C", "C", "C", "Si", "Si", "Si", "Si", "Si", "C", "C", "C", "C", "C", "Si", "Si", "Si", "Si", "Si", "C", "C", "C", "C", "C", "Si", "Si", "Si", "Si", "Si", "C", "C", "C", "C", "C", "Si", "Si", "Si", "Si", "Si", "C", "C", "C", "C", "C", "Si", "Si", "Si", "Si", "Si", "C", "C", "C", "C", "C", "Y", "Y", "Y", "Zn", "Zn", "Zn", "Y", "Y", "Y", "Zn", "Zn", "Zn", "Y", "Y", "Y", "Zn", "Zn", "Zn", "Y", "Y", "Y"], "cartesian_positions_angstrom": [[-2.419, 3.933, -12.565], [-1.383, 7.458, -12.31], [1.178, 3.092, -12.316], [-0.057, 5.297, -10.774], [-3.755, 6.286, -10.537], [-1.039, 1.61, -10.535], [1.186, 3.186, -10.2], [-1.262, 7.44, -10.197], [-1.304, 6.685, -8.471], [0.52, 3.526, -8.471], [-2.767, 3.731, -8.416], [0.253, 5.477, -7.907], [-2.8, 5.53, -8.473], [-1.226, 2.804, -8.469], [1.802, 2.787, -7.226], [-1.302, 8.161, -7.224], [-4.115, 6.212, -7.356], [3.321, 3.991, -7.354], [-3.137, 5.411, -5.34], [-1.498, 2.573, -5.339], [0.022, 5.342, -5.524], [0.037, -0.016, -5.328], [1.543, 2.706, -5.329], [1.492, 0.932, -4.643], [-3.068, 3.559, -4.84], [-1.511, 6.199, -4.788], [3.091, 3.492, -4.642], [-0.002, 3.586, -4.788], [1.538, 0.888, -2.831], [-3.077, 3.553, -2.831], [-1.538, 6.217, -2.831], [3.077, 3.553, -2.831], [0.0, 3.553, -2.831], [0.0, 1.776, -2.204], [-4.615, 4.441, -2.204], [-3.077, 7.105, -2.204], [1.538, 4.441, -2.204], [-1.538, 4.441, -2.204], [0.0, 1.776, -0.317], [-4.615, 4.441, -0.317], [-3.077, 7.105, -0.317], [1.538, 4.441, -0.317], [-1.538, 4.441, -0.317], [-3.077, 5.329, 0.307], [-1.538, 2.664, 0.307], [0.0, 5.329, 0.307], [0.0, 0.0, 0.307], [1.538, 2.664, 0.307], [-3.077, 5.329, 2.2], [-1.538, 2.664, 2.2], [0.0, 5.329, 2.2], [0.0, 0.0, 2.2], [1.538, 2.664, 2.2], [0.0, 1.776, 2.831], [-4.615, 4.441, 2.831], [-3.077, 7.105, 2.831], [1.538, 4.441, 2.831], [-1.538, 4.441, 2.831], [0.001, 1.779, 4.726], [-4.612, 4.438, 4.726], [-3.075, 7.106, 4.723], [1.536, 4.442, 4.723], [-1.537, 4.437, 4.723], [1.542, 0.889, 5.346], [-3.074, 3.551, 5.354], [-1.537, 6.211, 5.341], [3.073, 3.556, 5.341], [0.0, 3.554, 5.354], [3.069, 3.561, 7.231], [-1.534, 6.205, 7.231], [1.543, 0.889, 7.239], [-3.07, 3.548, 7.254], [0.001, 3.559, 7.254], [4.606, 2.658, 7.807], [-3.069, 5.322, 7.864], [1.538, 2.672, 7.865], [0.004, 5.336, 7.877], [-1.528, 2.664, 7.876], [-1.575, 7.971, 9.667], [-3.119, 5.347, 9.769], [1.535, 2.617, 9.771], [-1.497, 2.652, 9.794], [0.011, 5.371, 9.795], [-4.662, 6.188, 10.346], [-1.551, 6.252, 10.426], [3.102, 3.523, 10.428], [-0.001, 3.588, 10.459], [-3.044, 3.533, 10.456], [1.59, 4.082, 12.206], [-1.824, 4.669, 12.206], [0.394, 0.229, 12.358], [2.755, 1.598, 14.184], [0.322, 6.139, 14.238], [-0.685, 2.545, 14.247], [1.601, 3.874, 15.785], [0.511, 0.3, 15.868], [-2.006, 4.792, 15.794], [-0.711, 2.554, 17.507], [2.808, 1.65, 17.532], [0.318, 6.096, 17.438], [1.572, 3.906, 19.266], [0.546, 0.292, 19.287], [-2.011, 4.774, 19.226], [-0.72, 2.555, 20.9], [2.83, 1.647, 20.895], [0.3, 6.1, 21.077], [1.597, 3.854, 22.714], [0.529, 0.351, 22.718], [-2.007, 4.776, 22.624]]}}], "notes_on_the_results": {"notes": ["in 1 of its 2 cells the two crystals have mixed, so the interface isn't abrupt: the barrier there is that of the mixed layer found, and not of the contact's own crystal and face, and the interface energy includes the heat of that reaction, as far as this thin cell and short search let it go", "the search could add or remove atoms at the chemical potentials given, as if from a reservoir, and the interface energy includes what that gained; had the two crystals been their only source, with pure elements left over, the same cells would give 1.76 J/m², or less if those elements reacted in turn"]}, "run_times": ["structure search with the learned potential PET-MAD, 2 runs (59 to 109 atoms): 299 to 491 s each on 16 vCPUs (AMD EPYC).", "r²SCAN relaxation in our DFT code, 2 runs (59 to 109 atoms): 50 to 77 s each on 16 vCPUs (Intel Xeon).", "r²SCAN single point in our DFT code (59 atoms): 115 s on 16 vCPUs (Intel Xeon).", "r²SCAN single point in our DFT code (109 atoms): 109 s on 16 vCPUs (Intel Xeon)."]}